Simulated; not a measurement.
{"formula": "SrLaCuGe3", "space_group": "Fmmm", "property": "electric field gradients and quadrupole couplings", "method": {"name": "r²SCAN", "program": "dft", "known_error": "In our tests on 74 crystals, 83 quadrupole couplings of various elements lay typically 10% from the measured ones, and within 25% four times in five, though small ones can be far off."}, "notes": ["The gradients are for atoms at rest. Vzz is the tensor's principal value of largest size. A coupling is the size of eQVzz/h, for the isotope's tabulated quadrupole moment Q (Stone, IAEA, INDC(NDS)-0833, 2021). A site's number counts its element's sites in the structure's order."], "caution": "Some of these results are doubtful; see the notes after them.", "values": {"sites": {"Sr": {"Vzz_1e21_V_per_m2": 0.42, "asymmetry": 0.72, "isotope": "87Sr", "quadrupole_coupling_size_MHz": 3.08, "highest_NQR_line_MHz": 0.491}, "La": {"Vzz_1e21_V_per_m2": -1.17, "asymmetry": 0.87, "isotope": "139La", "quadrupole_coupling_size_MHz": 5.83, "highest_NQR_line_MHz": 1.15}, "Cu": {"Vzz_1e21_V_per_m2": 3.54, "asymmetry": 0.16, "Vzz_axis": "along b", "isotope": "63Cu", "quadrupole_coupling_size_MHz": 18.9, "highest_NQR_line_MHz": 9.47}, "Ge1": {"Vzz_1e21_V_per_m2": 10.1, "asymmetry": 0.57, "isotope": "73Ge", "quadrupole_coupling_size_MHz": 48.0, "highest_NQR_line_MHz": 7.79}, "Ge2": {"Vzz_1e21_V_per_m2": 8.21, "asymmetry": 0.47, "isotope": "73Ge", "quadrupole_coupling_size_MHz": 38.9, "highest_NQR_line_MHz": 6.37}}}, "structure": {"cell": {"a": 8.426, "b": 9.006, "c": 14.618}, "sites": [["Sr", "8f", 0.25, 0.25, 0.25], ["La", "8h", 0, 0.2408, 0], ["Cu", "8i", 0, 0, 0.3323], ["Ge", "8i", 0, 0, 0.1689], ["Ge", "16n", 0.2392, 0, 0.4156]], "relaxed_in": "r²SCAN", "starting_structure": "a guess, made by putting other elements into another crystal's structure, and relaxing or resizing it with learned potentials"}, "ground_state": {"method": "r²SCAN", "program": "dft", "energy_above_hull_meV_per_atom": 12, "magnetic_order": "none"}, "notes_on_the_results": {"notes": ["By Löwdin's projections, Cu's d orbitals hold 9.72 electrons, and dxy + dx²−y² − (dxz + dyz)/2 − dz² is −0.06, with z along the axis of Vzz. These counts move charge from anions to cations, so they compare only between sites with like neighbours, and to about 0.03 electron. A positive imbalance makes Vzz more positive, but uneven p orbitals, which aren't counted, often outweigh it.", "At Sr, La, Ge1 and Ge2, a coarser mesh of k-points may change the gradient by up to a quarter, or by 0.04 × 10²¹ V/m² where it is small.", "Where the asymmetry is near 1, Vzz's sign and axis say little."]}, "run_times": {"this_property": ["r²SCAN single point with electric field gradients, 2 runs (12 atoms): 12 s (360 k-points) and 24 s (720 k-points) on 16 vCPUs (AMD EPYC).", "r²SCAN single point (12 atoms, 360 k-points): 19 s on 16 vCPUs (Intel Xeon).", "Together these used 15 vCPU-minutes."]}}